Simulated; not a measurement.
{"formula": "Cu2ZnSnS4", "space_group": "P-42c", "property": "relaxed structure and formation energy", "method": {"name": "r²SCAN", "program": "dft", "known_error": "On compounds other than oxides and halides in our tests, it missed measured formation enthalpies by 0.06 eV per atom and volumes by 1.6% on average. Its competing phases and elements may have used any of our builds. Put on one zero, their energies agreed within 0.13 meV per atom in nine of ten, but about one magnetic run in fifty ended in another state."}, "notes": ["A learned potential took the relaxation's first steps, and DFT finished it. No distortion of lower symmetry was looked for, except any that an order of spins or orbitals brings, so the crystal may be unstable against one.", "The values with spin–orbit coupling rest on a further run, with no atom moved. All the others leave it out.", "The hull is built from a list of measured and predicted phases of these elements, in the same method. Most of those were relaxed by a learned potential and then loosely by DFT, which in a few left the potential's cell as it was.", "In our tests the cohesive energies of 22 transition metals missed by 0.4 eV per atom on average, and a compound carries its elements' errors in proportion.", "A label such as Cu1 counts that element's sites, in the structure's order.", "The formation energy is relative to fcc Cu, hcp Zn, grey Sn and orthorhombic S₈.", "r²SCAN puts Cu's and Ag's filled d levels too high, so such a compound's gap is typically 0.6 to 1.1 eV too narrow, and can close."], "caution": "Some of these results are doubtful; see the notes after them.", "values": {"formation_energy_eV_per_atom": -0.574, "energy_above_hull_meV_per_atom": 3, "cohesive_energy_eV_per_atom": 3.62, "band_gap_eV": 0.45, "gap_is_direct": true, "least_direct_gap_eV": 0.45, "density_g_per_cm3": 4.6, "volume_Å3_per_atom": 19.82, "magnetic_order": "none", "formation_energy_with_spin_orbit_eV_per_atom": -0.572, "band_gap_with_spin_orbit_eV": 0.45, "least_direct_gap_with_spin_orbit_eV": 0.45, "dimensions_of_bonding": 3, "is_polar": false, "nearest_neighbours_Å": {"Cu–S": 2.29, "Zn–S": 2.34, "Sn–S": 2.44}, "neighbours": {"Cu1": "4 S at 2.30 Å [CuS₄ tetrahedron, angles 105 to 113°]", "Cu2": "4 S at 2.29 Å [CuS₄ tetrahedron]", "Zn": "4 S at 2.34 Å [ZnS₄ tetrahedron]", "Sn": "4 S at 2.44 Å [SnS₄ tetrahedron]", "S": "2 Cu at 2.29 and 2.30 Å, 1 Zn at 2.34 Å and 1 Sn at 2.44 Å"}, "shortest_distances_of_other_pairs_Å": {"Cu–Cu": 3.83, "Cu–Zn": 3.83, "Cu–Sn": 3.83, "Zn–Sn": 3.83}, "lowest_mixture_of_other_formulas": [{"formula": "Cu3SnS4", "space_group": "I-42m", "share_of_atoms": 0.667, "formation_energy_eV_per_atom": -0.435, "structure_is_from": "Alexandria"}, {"formula": "ZnS", "space_group": "F-43m", "share_of_atoms": 0.25, "formation_energy_eV_per_atom": -0.982, "structure_is_from": "the Materials Project"}, {"formula": "SnS", "space_group": "Pnma", "share_of_atoms": 0.083, "formation_energy_eV_per_atom": -0.488, "structure_is_from": "the Materials Project"}], "energy_above_that_mixture_meV_per_atom": 3}, "measured": ["Measured on Cu2ZnSnS4 (I-4): density 4.404 g/cm³ (single crystal).", "Measured on Cu2ZnSnS4 (tetragonal): density 4.55 g/cm³ (calculated from X-ray cell).", "Measured on Cu2ZnSnS4 (kesterite, I-4): density 4.56 g/cm³.", "Measured on Cu2ZnSnS4 (I-4): formation enthalpy -467.6 kJ/mol.", "Measured on Cu2ZnSnS4 (I-4): formation enthalpy -468 kJ/mol, or -0.606 eV per atom (at 298 K, by reaction calorimetry from simple sulphides).", "Measured on ZnCu2SnS4 (I-4): volume 20.02 Å³/atom (293 K, diffraction)."], "structure": {"cell": {"a": 5.414, "c": 10.822}, "sites": [["Cu", "2b", 0.5, 0, 0.25], ["Cu", "2e", 0, 0, 0], ["Zn", "2f", 0.5, 0.5, 0], ["Sn", "2d", 0, 0.5, 0.25], ["S", "8n", 0.235, 0.2571, 0.6209]], "relaxed_in": "r²SCAN", "before_relaxation": {"source": "a calculated one from the Open Quantum Materials Database", "space_group": "P-42c", "cell": {"a": 5.455, "c": 10.872}, "sites": [["Cu", "2b", 0.5, 0, 0.25], ["Cu", "2e", 0, 0, 0], ["Zn", "2f", 0.5, 0.5, 0], ["Sn", "2d", 0, 0.5, 0.25], ["S", "8n", 0.2333, 0.2574, 0.6206]]}}, "notes_on_the_results": {"notes": ["With a gap as narrow as this crystal's, r²SCAN can put the wrong valley lowest, as it does in Ge.", "Through its 4 S, each Cu shares corners with 4 Cu (Cu–S–Cu 113°), 4 Zn and 4 Sn. Through its 4 S, Zn shares corners with 8 Cu and 4 Sn. Through its 4 S, Sn shares corners with 8 Cu and 4 Zn.", "Another structure of this formula, a measured one (COD 4328658) in space group I-4, is level with the crystal, and has nearly the same volume.", "No moments survive from a start with parallel spins.", "The band gap is direct, at Γ."]}, "run_times": {"relaxation_and_ground_state": ["The learned potential PET-MAD, first guess at the structure, which DFT may not use (16 atoms): 13 s on 4 vCPUs (AMD EPYC).", "r²SCAN single point, 3 runs (16 atoms): from 18 s (75 k-points) to 37 s (36 k-points, spin-polarised) on 4 vCPUs (AMD EPYC), summing to 80 s.", "r²SCAN relaxation (16 atoms, 64 k-points, 4 steps): 9 s on 16 vCPUs (AMD EPYC).", "r²SCAN single point with band energies (16 atoms, 64 k-points, bands at 63 k-points): 16 s on 16 vCPUs (AMD EPYC).", "r²SCAN single point with band energies (16 atoms, 64 k-points, bands at 3 k-points): 18 s on 4 vCPUs (AMD EPYC).", "r²SCAN+SOC single point with band energies (16 atoms, 75 k-points, bands at 10 k-points): 25 s on 16 vCPUs (AMD EPYC).", "Together these used 21 vCPU-minutes."]}}